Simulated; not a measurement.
{"formula": "KCdZn2(BO3)2F", "space_group": "P-31c", "property": "surface energy and band edges", "of": {"face": "(1 1 -2 0)", "termination": "O, with O at 0.63 Å beneath it as cut"}, "method": {"name": "r²SCAN on a slab, with HSE06 for the band edges that are marked so", "program": "dft", "known_error": "In our tests on ten faces, ionisation energies were on average 0.4 eV off in HSE06 and 0.8 in r²SCAN, and up to 1.1 and 1.7 too low (MgO), and seven faces' affinities 0.3 and 0.4 eV off on average, and up to 0.9 and 1.2; the surface energy is untested."}, "notes": ["The band edges are the crystal's own, and leave out the face's states in the gap.", "The cut isn't flat, but goes round some atoms.", "The cut breaks 6.1 Cd–O (2.30 Å), 6.1 K–O (2.94 Å), 6.1 Zn–O (1.92 Å) and 3.0 K–F (2.90 Å) bonds per nm², for the two new faces together.", "The slab is bare and stoichiometric. A learned potential (PET-OMat) chose its cut and starting positions, from which r²SCAN relaxed it, with its middle held. A reconstruction may have been missed.", "The remaining notes are on the crystal's structure and ground state.", "The gap in r²SCAN is typically 20 to 30% too narrow, by our tests."], "caution": "Some of these results are doubtful; see the notes after them.", "structure": {"cell": {"a": 5.026, "c": 15.094}, "sites": [["K", "2a", 0, 0, 0.25], ["Cd", "2b", 0, 0, 0], ["Zn", "4f", "1/3", "2/3", 0.1165], ["B", "4f", "1/3", "2/3", 0.5953], ["O", "12i", 0.0671, 0.3856, 0.5956], ["F", "2c", "1/3", "2/3", 0.25]], "relaxed_in": "r²SCAN", "starting_structure": "a measured one from the Crystallography Open Database", "slab": {"atoms": 182, "thickness_A": 17.6, "surface_cell": {"a": 8.7, "b": 15.09, "gamma": 90.0}}}, "values": {"surface_energy_J_per_m2": 0.91, "ionisation_energy_eV": 6.83, "electron_affinity_eV": 3.44, "ionisation_energy_hse06_eV": 7.69, "electron_affinity_hse06_eV": 3.05, "gap_at_face_eV": 2.4, "filled_surface_states_above_valence_top_eV": 0.98, "tensile_surface_stress_averaged_over_directions_N_per_m": 0.7, "outer_atoms_move_out_from_slab_middle_A": {"O": -0.78}}, "ground_state": {"method": "r²SCAN", "program": "dft", "energy_above_hull_meV_per_atom": 0, "magnetic_order": "none"}, "notes_on_the_results": {"notes": ["Relaxing moves O atoms by up to 2.0 Å, so the values are of a face that has rearranged, and may no longer end as it was cut.", "The surface stress isn't converged with thickness: a thinner slab gives 0.4 N/m."]}, "run_times": {"this_property": ["The learned potential PET-OMat, first guess at the structure, which DFT may not use (26 atoms): 8 s on 4 vCPUs (Intel Xeon).", "The learned potential PET-OMat, screening and relaxations of candidate slabs, 5 runs: from 7 s (at most 128 atoms) to 15 min (at most 200 atoms, 8 faces) on 16 vCPUs (AMD EPYC), summing to 32 min.", "r²SCAN single point, 11 runs: from 9 s (52 atoms, 16 k-points, cell with vacuum) to 1.8 min (130 atoms, 6 k-points, cell with vacuum) on 16 vCPUs, summing to 7.8 min.", "r²SCAN single point, 6 runs: from 12 s (26 atoms, 32 k-points) to 37 s (52 atoms, 6 k-points, cell with vacuum) on 4 vCPUs, summing to 2.2 min.", "r²SCAN relaxation in a fixed cell, 8 runs (cell with vacuum): from 8 s (26 atoms, 16 k-points, 5 steps) to 99 s (182 atoms, 4 k-points, 7 steps) on 16 vCPUs, summing to 6.3 min.", "r²SCAN single point with band energies, 4 runs (cell with vacuum): from 27 s (52 atoms, 16 k-points, bands at 14 k-points) to 2.8 min (104 atoms, 12 k-points, bands at 22 k-points) on 16 vCPUs, summing to 7.3 min.", "r²SCAN single point with band energies (26 atoms, 32 k-points, bands at 1 k-point): 12 s on 4 vCPUs (Intel Xeon).", "HSE06 single point with band energies (26 atoms, 32 k-points, bands at 1 k-point): 36 s on 16 vCPUs (AMD EPYC).", "HSE06 single point, 4 runs (cell with vacuum): from 43 s (26 atoms, 9 k-points) to 2.7 min (130 atoms, 2 k-points) on 16 vCPUs, summing to 5.7 min.", "Together these used 16 vCPU-hours.", "These runs were for 4 cuts of its faces together."]}}